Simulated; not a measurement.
{"formula": "TlNiCoCl6", "space_group": "P312", "property": "magnetic ground state among collinear orders", "method": {"name": "r²SCAN+U+rVV10 (U = 2.4 eV on Ni and 2.3 eV on Co)", "program": "dft", "known_error": "On oxides and halides with a U in our tests, it told rightly whether a magnet has a net moment or is an antiferromagnet in 158 of 184, missed measured ordered moments by 0.3 μB on average, and gave an order to 10 of 11 that really have none. Its competing phases and elements may have used any of our builds. Put on one zero, their energies agreed within 0.13 meV per atom in nine of ten, but about one magnetic run in fifty ended in another state."}, "notes": ["The moments are spins alone, and a site's is that within a sphere whose radius is about 0.4 of its atom's shortest bond.", "The values with spin–orbit coupling rest on a further run, with no atom moved and the spins started along c. All the others leave it out.", "In our tests on five chlorides and bromides, the gap in r²SCAN with a U was up to 1.5 eV too narrow."], "caution": "Some of these results are doubtful; see the notes after them.", "structure": {"cell": {"a": 6.048, "c": 7.046}, "sites": [["Tl", "1a", 0, 0, 0], ["Ni", "1d", "1/3", "2/3", 0.5], ["Co", "1f", "2/3", "1/3", 0.5], ["Cl", "6l", 0.3722, 0.015, 0.6866]], "relaxed_in": "r²SCAN+U+rVV10 (U = 2.4 eV on Ni and 2.3 eV on Co)", "starting_structure": "a calculated one from the Alexandria database"}, "values": {"magnetic_order": "ferromagnetic", "kind_of_order_is_decided_in_this_method": false, "net_moment_μB_per_formula_unit": 2.0, "magnetisation_T": 0.1, "site_moments_μB": {"Ni": 1.67, "Cl": 0.04}, "with_spin_orbit": {"sizes_of_spin_moments_μB": {"Ni": 1.67}, "net_spin_moment_μB_per_formula_unit": 2.0}, "without_it_on_the_same_k_points": {"sizes_of_spin_moments_μB": {"Ni": 1.67}, "net_spin_moment_μB_per_formula_unit": 2.0}, "list_of_orders": [{"order": "spins opposed in none of the Ni–Ni pairs at 6.05 Å and all at 7.05 Å", "energy_meV_per_magnetic_atom": -0.4}, {"order": "spins opposed in 2/3 of the Ni–Ni pairs at 6.05 Å and all at 7.05 Å", "energy_meV_per_magnetic_atom": -0.2}, {"order": "parallel spins", "energy_meV_per_magnetic_atom": 0}, {"order": "spins opposed in 2/3 of the Ni–Ni pairs at 6.05 Å and none at 7.05 Å", "energy_meV_per_magnetic_atom": 0.0}]}, "ground_state": {"method": "r²SCAN+U+rVV10", "program": "dft", "energy_above_hull_meV_per_atom": 137}, "notes_on_the_results": {"notes": ["By their coarse meshes of k-points, the list's energies can be several meV off.", "The lowest orders that were compared lie within 1 meV per magnetic atom of each other, so in this method the crystal would order only below about 10 K, if at all, unless other pairs of spins couple more strongly.", "The magnetic order is undecided, since the lowest states are too close to rank with confidence. One of them has opposed spins and no net moment, and the values are for another.", "This is the lowest state found from ten collinear starts. The list's distances and energies, per Ni, are from rougher runs with fewer k-points, on the structure relaxed from parallel spins. With the full k-points, and relaxed only where that promised a gain, the best other state lies 0.5 meV per Ni higher. In the rougher runs, an opposed order at −0.4 meV per Ni has a gap in r²SCAN+U+rVV10 that is 0.11 eV wider than parallel spins'. The list leaves out the state without moments, which lies at +2286.", "A run that starts from free atoms' orbitals, with high parallel spins, ends instead in another insulating state with moments of 2.9 μB. That lies 61 meV per atom above the lowest state that a search of the orbitals finds, with both on a starting guess that a learned potential had relaxed and DFT hadn't."]}}